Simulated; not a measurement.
{"formula": "KCO2N5", "space_group": "P2_1/c", "property": "effective masses", "method": {"name": "r²SCAN without spin–orbit coupling or phonons, as the bare bands' conductivity masses, averaged over each edge's carriers at 300 K", "program": "The DFT code and BoltzTraP2 26.3.1"}, "notes": ["A carrier's mass is the harmonic mean over directions.", "The distance to the next band is the least at one k-point, among the states within 0.1 eV of the edge.", "A density-of-states mass gives the effective density of states at 300 K, and can lie under the conductivity mass where a band isn't parabolic.", "Values are capped at 50 mₑ. A heavier mass is only rough, and the interpolation's noise can make it far too light.", "Coordinates of k are in the reciprocal axes of the conventional cell.", "The remaining notes are on the crystal's structure and ground state.", "The gap in r²SCAN is typically 20 to 30% too narrow, by our tests."], "caution": "Some of these results are doubtful; see the notes after them.", "values": {"electron_mass_mₑ": 17, "electron_masses_by_direction_mₑ": {"at 4° from a": 7.3, "at 4° from the normal to the ab plane": 32, "along b": "over 50"}, "electron_density_of_states_mass_mₑ": 13, "effective_density_of_conduction_states_at_300_K_per_cm3": 1.2e+21, "conduction_bottom_at": "zone-boundary point k = (0.5, 0, −0.5)", "distance_to_the_next_conduction_band_eV": 0.0, "hole_mass_mₑ": 11, "hole_masses_by_direction_mₑ": {"at 12° from [10−1]": 6.9, "along b": 11, "at 16° from [101]": 28}, "hole_density_of_states_mass_mₑ": 13, "effective_density_of_valence_states_at_300_K_per_cm3": 1.1e+21, "valence_top_at": "near k = (0.29, 0, 0.4)", "distance_to_the_next_valence_band_eV": 0.0}, "structure": {"cell": {"a": 4.799, "b": 13.284, "c": 7.979, "beta": 96.53}, "sites": [["K", "4e", 0.159, 0.1351, 0.258], ["C", "4e", 0.4502, 0.6208, 0.7862], ["O", "4e", 0.2216, 0.1338, 0.8972], ["O", "4e", 0.3549, 0.5155, 0.3287], ["N", "4e", 0.1412, 0.6355, 0.948], ["N", "4e", 0.237, 0.7272, 0.9149], ["N", "4e", 0.2749, 0.5668, 0.8679], ["N", "4e", 0.3633, 0.0771, 0.8201], ["N", "4e", 0.4332, 0.7194, 0.8122]], "relaxed_in": "r²SCAN", "starting_structure": "a measured one from the Crystallography Open Database"}, "ground_state": {"method": "r²SCAN", "program": "dft", "energy_above_hull_meV_per_atom": 636, "magnetic_order": "none"}, "notes_on_the_results": {"notes": ["Electrons, whose edge lies at the zone-boundary point k = (0.5, 0, −0.5): 7.34 mₑ at 4° from a, 32.0 at 4° from the normal to the ab plane and 130 along b, with a harmonic mean of 17.1. Their density-of-states mass, with all bands and valleys, is 13.5 mₑ. Two bands meet at the edge.", "HSE06 puts the valence top at zone-boundary point k = (0.5, 0, 0), so the holes' masses may differ from these."], "on_the_method": {"known_error": "We have no test on bands as narrow as its electrons' and holes', whose masses depend strongly on the functional, and whose real carriers often hop as small polarons."}}, "run_times": {"this_property": ["r²SCAN single point with band energies, 5 runs (36 atoms, 20 k-points): from 13 s (bands at 46 k-points) to 61 s (bands at 320 k-points) on 16 vCPUs (AMD EPYC), summing to 3.0 min.", "r²SCAN single point with band energies (36 atoms, 20 k-points, bands at 2 k-points): 22 s on 4 vCPUs (AMD EPYC).", "BoltzTraP2, band interpolation and Boltzmann transport (36 atoms, 14 bands, 328 irreducible k-points): 6 s on 4 vCPUs (AMD EPYC).", "Together these used 50 vCPU-minutes."]}}